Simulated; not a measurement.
{"formula": "HgZnTe2", "space_group": "Cm", "property": "electric field gradients and quadrupole couplings", "method": {"name": "r²SCAN+rVV10", "program": "dft", "known_error": "These runs use's own PAW data, which differ from the ground state's."}, "notes": ["The gradients are for atoms at rest. Vzz is the tensor's principal value of largest size. A coupling is the size of eQVzz/h, for the isotope's tabulated quadrupole moment Q (Stone, IAEA, INDC(NDS)-0833, 2021). A site's number counts its element's sites in the structure's order.", "Spin–orbit coupling is left out, which can move the gradients at and beside Hg and Te. In our tests it moved some heavy elements' by next to nothing, and Bi's in Bi₂Se₃ by over half.", "The remaining notes are on the crystal's structure and ground state.", "The ground state's two gaps alone don't show whether spin–orbit coupling has inverted the bands.", "Without spin–orbit coupling, a narrow gap in r²SCAN+rVV10 of a compound of Sb, Te, Hg or Tl can be too wide as well as too narrow.", "With spin–orbit coupling a gap in r²SCAN+rVV10 is usually too narrow, unless the bands are inverted, so it needn't be nearer the real one than the gap without."], "caution": "Some of these results are doubtful; see the notes after them.", "values": {"sites": {"Hg1": {"Vzz_1e21_V_per_m2": -2.85, "asymmetry": 0.75, "Vzz_axis": "at 39° to its shortest bond (to Te)", "isotope": "201Hg", "quadrupole_coupling_size_MHz": 26.6, "highest_NQR_line_MHz": 14.5}, "Hg2": {"Vzz_1e21_V_per_m2": -4.23, "asymmetry": 0.04, "Vzz_axis": "at 52° to its shortest bond (to Te)", "isotope": "201Hg", "quadrupole_coupling_size_MHz": 39.6, "highest_NQR_line_MHz": 19.8}, "Zn1": {"Vzz_1e21_V_per_m2": 0.54, "asymmetry": 0.7, "isotope": "67Zn", "quadrupole_coupling_size_MHz": 1.6, "highest_NQR_line_MHz": 0.444}, "Zn2": {"Vzz_1e21_V_per_m2": 0.8, "asymmetry": 0.34, "isotope": "67Zn", "quadrupole_coupling_size_MHz": 2.35, "highest_NQR_line_MHz": 0.691}, "Te1": {"Vzz_1e21_V_per_m2": 5.01, "asymmetry": 0.93}, "Te2": {"Vzz_1e21_V_per_m2": 5.52, "asymmetry": 0.57}, "Te3": {"Vzz_1e21_V_per_m2": -4.82, "asymmetry": 0.16}, "Te4": {"Vzz_1e21_V_per_m2": 6.78, "asymmetry": 0.49}}}, "structure": {"cell": {"a": 14.747, "b": 4.436, "c": 7.739, "beta": 99.67}, "sites": [["Hg", "2a", 0, 0, 0], ["Hg", "2a", 0.2449, 0, 0.7335], ["Zn", "2a", 0.4938, 0, 0.4837], ["Zn", "2a", 0.7486, 0, 0.2426], ["Te", "2a", 0.194, 0, 0.0683], ["Te", "2a", 0.4384, 0, 0.7892], ["Te", "2a", 0.6747, 0, 0.5302], ["Te", "2a", 0.9301, 0, 0.3169]], "relaxed_in": "r²SCAN+rVV10", "starting_structure": "a calculated one from the Alexandria database"}, "ground_state": {"method": "r²SCAN+rVV10", "program": "dft", "energy_above_hull_meV_per_atom": 8, "magnetic_order": "none"}, "notes_on_the_results": {"notes": ["We haven't compared a gradient at Hg1 and Hg2 with measurement, so the known error doesn't cover it.", "Where the asymmetry is near 1, Vzz's sign and axis say little."]}, "run_times": {"this_property": ["r²SCAN+rVV10 single point with electric field gradients (8 atoms, 160 k-points): 53 s on 4 vCPUs (Intel Xeon)."]}}